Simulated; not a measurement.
{"property": "capture of carriers at a defect's level", "host": "α-Al₂O₃", "formula": "Al2O3", "space_group": "R-3c", "defect": "C on a site of O next to Zn on a site of Al", "symbol": "C_O–Zn_Al", "level": "(0/-1)", "series": ["Capture at the levels of C_O–Zn_Al in α-Al₂O₃", "Capture at the (0/-1) level of C_O in α-Al₂O₃, alone and with a neighbouring defect", "Capture at the (0/-1) level of Zn_Al in α-Al₂O₃, alone and with a neighbouring defect"], "method": "Every value is calculated by DFT, and not measured, in our plane-wave PAW DFT code. Each is under its method's name: the screened hybrid HSE06; DD-r²SCAN, which is r²SCAN with a share of 1/ε∞ = 0.322 of unscreened exact exchange; the middle-range hybrid HISS; or plain r²SCAN, whose gap is too narrow. The cell has 190 sites, on r²SCAN's lattice, with one mean-value k-point and smooth cutoffs centred on 510 eV (HSE06 and HISS) and 540 eV (DD-r²SCAN and r²SCAN). Each charge's start came from a search of many sites, shapes and spins in r²SCAN and HSE06, on an earlier build. HSE06 relaxed those starts. To find two states that a downhill path joins, one charge's structure is then given the other charge and relaxed. Each method relaxed both states at those spins, and followed each along the line through the minima, with closed shells kept unpolarised. Lower electronic states were searched for at both minima's structures, and not at the other points. The points take a looser SCF tolerance than the default, which moved a test's energy by under 0.2 meV. Where the carrier leaves its orbital on the defect, the difference of the two curves is extended as a straight line. Levels have Kumagai and Oba's correction (Phys. Rev. B 89, 195205), and count from that method's own band edges. The ions beyond the cell are added, as a second vibration that a point charge displaces, to the relaxation energies, Huang–Rhys factors, light, barriers and cross-sections. Cross-sections follow Alkauskas, Yan and Van de Walle (Phys. Rev. B 90, 075202), on each method's anharmonic curves. All take HSE06's electron–phonon coupling with the bands within 26 meV of the edge, uncorrected for the cell's charge, and a point charge's Sommerfeld factor at HSE06's harmonic mean mass. That analysis is by our own code. There is no spin–orbit coupling, dispersion term, vibrational entropy or narrowing of the gap by vibrations.", "lab_check": {"result": "This kind missed most of the marks that were set before it was compared with measurements. Only its levels passed. The figures are HSE06's, mostly for Si, Ge and GaN, and no gate oxide or silicon nitride was checked.", "levels": "Passed in HSE06 and DD-r²SCAN, and missed in the other two. 55 of 57 were found, and missed by 0.13 eV on average (10% of the gap), and by up to 0.67. DD-r²SCAN's missed by 0.13, HISS's by 0.18 and r²SCAN's by 0.28. Differences within a host missed by 0.14 eV, which is 90% of their mean size, though those over 0.2 eV had the right sign in 93% of pairs. The only three in oxides (Ga₂O₃ and ZnO) were all about 0.4 eV too shallow (34 to 71% of their depth). HSE06's gaps of GaN and AlN are 8% too narrow, and the other hybrids' 5 to 16% too wide. Oxides' gaps may be further off.", "relaxation_energies": "Missed. 20 were too large by 0.17 eV on average (53% of the measured mean), as an offset and not a factor, and the other hybrids' were larger still. In GaN about 0.07 eV of that comes from how the measured ones are defined. Changes within a host were good to 28%, and those over 0.1 eV had the right sign in 96% of pairs. Ten phonon energies were 37% too low, largely as they leave out the ions beyond the cell.", "light": "Missed. All 16 energies were too low, by 0.45 eV on average (17%; DD-r²SCAN's missed by 12% and HISS's by 11%) and by up to 1.3 in ZnO, though changes over 0.2 eV within a host all had the right sign. Ten widths in GaN were within 11% on average, but their order was unreliable.", "cross_sections": "Missed badly. 30 of 44 got a value. The 16 that release under three times their relaxation energy were off by a median factor of 10, and by up to 10⁵. The other 14 were off by a median factor of about 6,000, and by up to 10¹⁰ or more, nearly all too low, as were all 7 at attractive centres.", "barriers": "Missed. The cross-sections' own had a value for only 11, which missed by 0.02 eV on average, or as much as their size. Of the 16 classical barriers on the curves, 8 were under 0.1 eV, and the rest were 0.12 to 2.3 eV. So a high barrier or a small cross-section here doesn't show that the real capture is slow."}, "known_error": "A random sample, of 69 levels of 25 defects, was repeated in HSE06 in a cell about twice as large, at one k-point. In gaps over 2 eV the levels moved by 0.3% of the gap on average, the relaxation energies by 1.5% of their mean and the barriers by 5% of theirs. In narrower gaps those were 1.3%, 7% and 27%, the last mostly in a few cases. Cross-sections typically moved under twofold, but at worst by over 10⁵ (in Ge). By the later, fuller set of those repeats, about one in nine distances between the minima, and one in seven Huang–Rhys factors, moved by 10% or more. Searching 26 crossings in all coordinates changed their barriers by about 20% of their mean, and lowered 5 by over 0.1 eV. In a small cell, VASP's HSE06 repeated 172 sums of the two relaxation energies to 0.3% of their mean in the wider gaps, and to 0.5% in the narrower. In one more it ended in another electronic state, and was 55% higher. A barrier that rests on an extended curve is rough. Searching 61 defects again, with three times the random moves, found a lower state at 7 of their 183 stable charges (4%).", "definitions": "Q is the mass-weighted distance along the straight line from the higher charge's minimum (x = 0) to the lower's (x = 1). A charge's relaxation energy is its energy at the other's structure above its own minimum. Its phonon energy is from the cell's curvature along Q about that minimum, and its Huang–Rhys factor counts the phonons in its relaxation. A barrier on the curves is the least classical energy at which the two states meet, with the carrier at its band's edge. Tunnelling or a crossing off the line can make a real activation energy far lower, and a repulsive centre's field adds to it. Marcus's is (released − λ)²/4λ, for the mean relaxation energy λ, where the two are within twofold. A capture is inverted if it releases more than the final charge's relaxation energy. Light's energies are vertical ones, between the level and that band's edge. They're given where they lie in the gap and both charges keep the carrier on the defect, and don't show that it glows. A width is at half height, for a Gaussian. It takes one vibration along the line for all those in the cell, and so is narrower than they would give wherever soft and stiff ones both take part. A cross-section is for direct capture by many phonons alone, into one final structure, and is the coefficient over √(3kT/m), with the density-of-states mass. It leaves out capture through excited or hydrogen-like states, other vibrations, Auger capture and light, so a real one can be far larger. The carrier is taken to be in its band, though many oxides trap holes by themselves. A host's atom between the sites, with an empty site beside it, has sometimes just swung aside by about 1 Å, with its bonds whole. A small v is a vacancy.", "notes_with_values_in_HSE06_unless_they_name_another_method": ["Some of these results are doubtful; see the notes after them."], "band_gap_eV": {"HSE06": 8.11, "DD-r²SCAN": 10.15, "HISS": 9.45, "r²SCAN": 7.15}, "level_above_valence_band_eV": {"HSE06": 3.32, "DD-r²SCAN": 4.2, "HISS": 3.86, "r²SCAN": 2.38}, "distance_between_the_minima_u½Å": {"HSE06": 3.81, "DD-r²SCAN": 3.81, "HISS": 3.86, "r²SCAN": 3.65}, "longest_move_of_an_atom_Å": {"HSE06": 0.67, "DD-r²SCAN": 0.67, "HISS": 0.68, "r²SCAN": 0.64}, "part_of_each_relaxation_energy_from_ions_beyond_the_cell_eV": 0.39, "states": [{"charge": 0, "net_spin_μB": 1, "structure_in_HSE06": "One C lies 0.58 Å from a 4-fold site of O, with 1 O at 1.57 Å and 3 Al at 1.94 to 2.04 Å. One Zn lies on a 6-fold site of Al, with 5 O at 1.93 to 2.27 Å and 1 C at 2.47 Å. Those two atoms are 2.47 Å apart. Of the host's other atoms, these have drawn apart: O–Al from 1.97 to 2.77 Å.", "relaxation_energy_eV": {"HSE06": 1.43, "DD-r²SCAN": 1.5, "HISS": 1.58, "r²SCAN": 1.01}, "phonon_energy_meV": {"HSE06": 73, "DD-r²SCAN": 74, "HISS": 78, "r²SCAN": 60}, "Huang_Rhys_factor": {"HSE06": 18.0, "DD-r²SCAN": 19.0, "HISS": 19.0, "r²SCAN": 14.0}}, {"charge": -1, "net_spin_μB": 2, "structure_in_HSE06": "One C lies on a 4-fold site of O, with 3 Al at 1.91 to 2.07 Å and 1 Zn at 2.14 Å. One Zn lies on a 6-fold site of Al, with 5 O at 1.95 to 2.27 Å and 1 C at 2.14 Å. Those two atoms are 2.14 Å apart.", "relaxation_energy_eV": {"HSE06": 4.87, "DD-r²SCAN": 5.27, "HISS": 5.39, "r²SCAN": 4.59}, "phonon_energy_meV": {"HSE06": 56, "DD-r²SCAN": 57, "HISS": 57, "r²SCAN": 56}, "Huang_Rhys_factor": {"HSE06": 83.0, "DD-r²SCAN": 89.0, "HISS": 91.0, "r²SCAN": 79.0}}], "electron_capture": {"reaction": "C_O–Zn_Al(0) + e⁻ → C_O–Zn_Al(-1)", "centre": "neutral", "energy_released_eV": {"HSE06": 4.79, "DD-r²SCAN": 5.95, "HISS": 5.58, "r²SCAN": 4.77}, "barrier_rests_on_an_extended_curve_in": "HSE06, DD-r²SCAN, HISS and r²SCAN", "barrier_on_the_curves_eV": {"HSE06": 0.0, "DD-r²SCAN": "0.0 to 0.1, by where the extension begins", "HISS": 0.0, "r²SCAN": 0.0}, "emitted_light_eV": {"DD-r²SCAN": 0.68, "HISS": 0.19, "r²SCAN": 0.18}, "absorbed_light_that_frees_the_carrier_eV": {"HSE06": 6.22, "DD-r²SCAN": 7.45, "HISS": 7.16, "r²SCAN": 5.78}, "direct_multiphonon_cross_section_at_300_K_cm²": {"HSE06": 4.3e-15, "HISS": 4.3e-15, "r²SCAN": 3.9e-15}, "its_range_among_the_hybrids_in_decades": 0.0, "in_HSE06": {"coupling_eV_per_u½Å": 0.022, "coupling_taken_at": "C_O–Zn_Al(-1)", "Sommerfeld_factor_at_300_K": 1.0, "coefficient_at_300_K_cm³_per_s": 8.1e-08, "cross_section_cm²": {"150 K": 6.5e-15, "450 K": 3.2e-15}, "its_activation_energy_near_300_K_eV": -0.02}}, "hole_capture": {"reaction": "C_O–Zn_Al(-1) + h⁺ → C_O–Zn_Al(0)", "centre": "attractive", "energy_released_eV": {"HSE06": 3.32, "DD-r²SCAN": 4.2, "HISS": 3.86, "r²SCAN": 2.38}, "barrier_on_the_curves_eV": {"HSE06": "not found, as the level stops moving", "DD-r²SCAN": "not found, as the level stops moving", "HISS": "not found, as the level stops moving", "r²SCAN": "not found, as the level stops moving"}, "emitted_light_eV": {"HSE06": 1.9, "DD-r²SCAN": 2.7, "HISS": 2.28, "r²SCAN": 1.37}, "absorbed_light_that_frees_the_carrier_eV": {"DD-r²SCAN": 9.47, "HISS": 9.26, "r²SCAN": 6.97}, "no_cross_section": "The curves give none."}, "agreement_between_methods": {"the_level_lies": {"in the gap's lower half": "HSE06, DD-r²SCAN, HISS and r²SCAN"}, "the_electron's_capture_is": {"not inverted": "HSE06", "inverted": "DD-r²SCAN, HISS and r²SCAN"}, "the_hole's_capture_is": {"inverted": "HSE06, DD-r²SCAN, HISS and r²SCAN"}, "range_of_λ_among_the_hybrids_as_percent_of_its_mean": 10}, "atoms_in_HSE06": {"orbital_that_takes_the_carrier": "By Löwdin's projections at x = 0.5 and one k-point, which can make like atoms differ, it has 66% on C1 (mostly p) and 14% on O1 (mostly p), and 1% on the half of the atoms that is furthest from the defect.", "bonds_and_near_distances_that_change_most_Å_from_0_to_-1": ["O1–C1 1.570 → 2.715", "O1–Al4 2.767 → 1.964", "C1–Zn1 2.465 → 2.141", "Al2–O6 1.803 → 1.906", "Al3–C1 2.044 → 1.943", "Al4–O7 1.768 → 1.862"], "columns": "atom | place at x = 0, in Å from the defect's middle | move to x = 1, in Å | moments at x = 0 and 1, in μB | Bader charges likewise", "nearest_atoms": ["C1 | 0.53 0.59 0.94 | -0.28 0.17 -0.40 | 0.56 1.15 | -1.10 -1.61", "Zn1 | -0.53 -0.59 -0.94 | 0.00 0.03 -0.02 | 0.05 0.13 | 1.36 1.34", "O1 | 0.97 -0.25 2.19 | 0.07 -0.42 0.51 | 0.05 0.04 | -1.43 -1.72", "O2 | 1.25 -0.45 -1.70 | 0.01 -0.01 -0.05 | 0.01 0.02 | -1.64 -1.64", "Al1 | 1.94 0.79 -0.37 | -0.04 -0.01 -0.03 | 0.03 0.07 | 2.56 2.55", "O3 | -1.56 0.91 -1.63 | -0.03 0.02 -0.04 | 0.00 0.04 | -1.63 -1.64", "O4 | -1.38 -2.18 -1.68 | 0.01 0.01 0.01 | 0.00 0.00 | -1.64 -1.64", "Al2 | -0.85 -0.57 1.81 | 0.18 0.01 0.03 | 0.05 0.10 | 2.57 2.57", "Al3 | -0.62 2.21 1.46 | -0.04 0.01 -0.01 | 0.05 0.11 | 2.56 2.55", "O5 | 0.09 -1.90 0.59 | 0.04 0.02 0.02 | 0.07 0.07 | -1.64 -1.65", "O6 | -2.19 -0.57 0.60 | 0.05 0.02 0.03 | 0.01 0.04 | -1.69 -1.68", "Al4 | 1.85 -2.05 4.11 | -0.07 0.11 -0.09 | 0.00 0.00 | 2.58 2.59", "O7 | 2.73 -3.37 4.88 | -0.02 0.06 -0.02 | 0.00 0.00 | -1.73 -1.73"]}, "curves_in_HSE06": {"columns": "x | Q in u½Å | the cell's energy in eV above its own minimum, of C_O–Zn_Al(0) | of C_O–Zn_Al(-1). Brackets mark a point that the curve leaves out, as one charge's electrons are changing their state there or before it, and a dash one that wasn't obtained.", "points": ["-0.36 | -1.39 | 2.691 | –", "-0.30 | -1.13 | 1.460 | –", "-0.22 | -0.82 | 0.610 | –", "-0.19 | -0.72 | 0.433 | (5.476)", "0.00 | 0.00 | 0.000 | (4.475)", "0.17 | 0.64 | 0.134 | 3.203", "0.33 | 1.27 | 0.367 | 2.024", "0.50 | 1.90 | 0.578 | 1.136", "0.67 | 2.54 | 0.732 | 0.516", "0.83 | 3.17 | 0.855 | 0.135", "1.00 | 3.81 | 1.031 | 0.000", "1.17 | 4.46 | 1.399 | 0.173", "1.31 | 5.01 | 1.971 | 0.643", "1.44 | 5.50 | 2.843 | 1.455", "1.56 | 5.96 | 4.088 | 2.669"]}, "repeats": {"HSE06_in_80_sites_at_one_k_point": {"note": "A relaxation energy is a rough one, from an extended curve.", "level_above_valence_band_eV": 3.38, "distance_u½Å": 3.78, "relaxation_energies_eV": [1.47, 5.03], "barriers_eV": {"electron": 0.01, "hole": "not found, as the level stops moving"}}, "HSE06_in_380_sites_at_one_k_point": {"level_above_valence_band_eV": 3.31, "distance_u½Å": 3.85, "relaxation_energies_eV": [1.41, 4.84], "barriers_eV": {"electron": 0.0, "hole": "not found, as the level stops moving"}, "cross_sections_at_300_K_cm²": {"electron": 3.9e-15}}}, "host_crystal": {"primitive_cell_Å": ["-4.7596 0.0000 0.0000", "2.3798 -4.1219 0.0000", "-2.3798 1.3740 4.3321"], "supercell_matrix": [[-2, -3, -1], [0, 2, -1], [3, 0, -1]], "nearest_image_Å": 12.7, "means_over_directions_in_r²SCAN": {"optical_permittivity": 3.1, "static_permittivity": 10.1, "mean_longitudinal_optical_phonon_meV": 108}, "masses_of_one_band_and_valley_in_HSE06": {"electron": {"density_of_states": 0.38, "harmonic_mean": 0.38}, "hole": {"density_of_states": 2.1, "harmonic_mean": 0.9}}}, "notes_on_the_results": {"notes_with_values_in_HSE06_unless_they_name_another_method": ["C_O–Zn_Al(0) is never the lowest charge (a negative U), by at least 0.05 eV: +1 and -1 are equal at 3.38 eV from the valence band's edge.", "At the other charge's structure C_O–Zn_Al(-1) has a lower electronic state than the one whose values are given: by 2.47 eV in HSE06 (net spin 0 μB), 2.71 eV in HISS (net spin 0 μB) and 2.07 eV in r²SCAN (net spin 0 μB).", "In HSE06, DD-r²SCAN, HISS and r²SCAN the level stops moving along the line before it reaches the valence band. An excited state, which an extended curve may follow, or other motions could still take it there, so this doesn't show that holes are captured slowly.", "In HSE06, DD-r²SCAN and HISS the carrier changes its orbital on the defect between the minima. The curves keep to one orbital, so barriers beyond that change are less sure.", "In HSE06, DD-r²SCAN, HISS and r²SCAN an atom moves by over 0.6 Å, so one straight vibration describes the change only roughly."]}, "run_times": ["HSE06 relaxation and search for lower electronic states in our DFT code, 3 runs (190 atoms): 19 to 33 s each on one H100.", "HSE06 in our DFT code: both charges' relaxations, the points of both curves, and the searches for lower electronic states, 3 runs (80 to 380 atoms): 118 to 646 s each on one H100.", "HSE06 relaxation of the perfect supercell, and band edges in the primitive cell, in our DFT code, 3 runs (80 to 380 atoms): 9 to 22 s each on one H200.", "HSE06 electron–phonon couplings with the band edges in our DFT code, 2 runs (190 to 380 atoms): 128 to 466 s each on one H100.", "DD-r²SCAN in our DFT code: both charges' relaxations, the points of both curves, and the searches for lower electronic states (190 atoms): 373 s on one H100.", "DD-r²SCAN relaxation of the perfect supercell, and band edges in the primitive cell, in our DFT code (190 atoms): 14 s on one H200.", "HISS in our DFT code: both charges' relaxations, the points of both curves, and the searches for lower electronic states (190 atoms): 291 s on one H100.", "HISS relaxation of the perfect supercell, and band edges in the primitive cell, in our DFT code (190 atoms): 28 s on one H200.", "r²SCAN in our DFT code: both charges' relaxations, the points of both curves, and the searches for lower electronic states (190 atoms): 1,642 s on 32 vCPUs (Intel Xeon Platinum 8488C).", "r²SCAN relaxation of the perfect supercell, and band edges in the primitive cell, in our DFT code (190 atoms): 12 s on 32 vCPUs (AMD EPYC).", "two points in the RPA on HSE06's orbitals in our DFT code, in the small cell, 2 runs (80 atoms): 122 to 123 s each on one H100."]}